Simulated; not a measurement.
{"formula": "Sc3Zr2Si3", "space_group": "P6_3/mcm", "property": "relaxed structure and formation energy", "method": {"name": "r²SCAN", "program": "dft", "known_error": "On alloys and other crystals with few anions or none in our tests, it missed measured formation enthalpies by 0.05 eV per atom and volumes by 1.5% on average. Its competing phases and elements may have used any of our builds. Put on one zero, their energies agreed within 0.13 meV per atom in nine of ten, but about one magnetic run in fifty ended in another state."}, "notes": ["A learned potential took the relaxation's first steps, and DFT finished it. No distortion of lower symmetry was looked for, except any that an order of spins or orbitals brings, so the crystal may be unstable against one.", "The hull is built from a list of measured and predicted phases of these elements, in the same method. Most of those were relaxed by a learned potential and then loosely by DFT, which in a few left the potential's cell as it was.", "In our tests the cohesive energies of 22 transition metals missed by 0.4 eV per atom on average, and a compound carries its elements' errors in proportion.", "The states at the Fermi level are averaged over about 0.1 eV.", "The formation energy is relative to hcp Sc (ferromagnetic in r²SCAN, unlike the real metal; the moments lower that metal by about 40 meV per Sc atom), ω-Zr (lower in r²SCAN than its usual form) and diamond Si.", "Our list of phases has no other structure of this formula, so none was compared."], "values": {"formation_energy_eV_per_atom": -0.792, "energy_above_hull_meV_per_atom": 50, "cohesive_energy_eV_per_atom": 5.48, "band_gap_eV": 0.0, "states_at_fermi_level_per_eV_per_atom": 0.84, "unenhanced_sommerfeld_coefficient_mJ_per_K2_per_mol_of_atoms": 1.97, "density_g_per_cm3": 4.24, "volume_Å3_per_atom": 19.65, "magnetic_order": "none", "dimensions_of_bonding": 3, "is_polar": false, "nearest_neighbours_Å": {"Sc–Si": 2.74, "Zr–Si": 2.83}, "neighbours": {"Sc": "5 Si (2 at 2.74, 1 at 2.87 and 2 at 3.12 Å), 6 Sc (2 at 3.36 and 4 at 3.47 Å) and 4 Zr at 3.38 Å", "Zr": "6 Si at 2.83 Å, 2 Zr at 2.88 Å and 6 Sc at 3.38 Å", "Si": "5 Sc (2 at 2.74, 1 at 2.87 and 2 at 3.12 Å) and 4 Zr at 2.83 Å"}, "shortest_distances_of_other_pairs_Å": {"Si–Si": 3.33}, "lowest_mixture_of_other_formulas": [{"formula": "Sc5Si3", "space_group": "P6_3/mcm", "share_of_atoms": 0.6, "formation_energy_eV_per_atom": -0.81, "structure_is_from": "the Materials Project"}, {"formula": "Zr3Si2", "space_group": "P4/mbm", "share_of_atoms": 0.25, "formation_energy_eV_per_atom": -0.928, "structure_is_from": "the Materials Project"}, {"formula": "Zr2Si", "space_group": "I4/mcm", "share_of_atoms": 0.15, "formation_energy_eV_per_atom": -0.827, "structure_is_from": "the Materials Project"}], "energy_above_that_mixture_meV_per_atom": 50}, "structure": {"cell": {"a": 7.941, "c": 5.758}, "sites": [["Sc", "6g", 0.2445, 0, 0.25], ["Zr", "4d", "1/3", "2/3", 0], ["Si", "6g", 0.6055, 0, 0.25]], "relaxed_in": "r²SCAN", "before_relaxation": {"source": "a calculated one, made by putting other elements into a structure from the Materials Project or the Crystallography Open Database and relaxing it with the learned potential PET-OMat", "space_group": "P6_3/mcm", "cell": {"a": 7.955, "c": 5.741}, "sites": [["Sc", "6g", 0.2473, 0, 0.25], ["Zr", "4d", "1/3", "2/3", 0], ["Si", "6g", 0.6082, 0, 0.25]]}}, "notes_on_the_results": {"notes": ["No lower state came from starting with parallel or opposed spins. The first, coarse run had moments, which died in the relaxation."]}, "run_times": {"relaxation_and_ground_state": ["The learned potential PET-MAD, first guess at the structure, which DFT may not use (16 atoms): 11 s on 4 vCPUs (AMD EPYC).", "r²SCAN single point, 12 runs: from 8 s (16 atoms, 150 k-points, light settings) to 85 s (32 atoms, 75 k-points, spin-polarised, light settings) on 4 vCPUs, summing to 6.1 min.", "r²SCAN relaxation (16 atoms, 175 k-points, spin-polarised, 4 steps): 34 s on 4 vCPUs (Intel Xeon Platinum 8488C).", "r²SCAN relaxation (16 atoms, 175 k-points, spin-polarised, 4 steps): 12 s on 16 vCPUs (AMD EPYC).", "r²SCAN single point with band energies (16 atoms, 175 k-points, bands at 96 k-points): 36 s on 4 vCPUs (Intel Xeon 6975P-C).", "Together these used 33 vCPU-minutes."]}}